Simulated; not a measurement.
{"formula": "V2MoCr3", "space_group": "Cmmm", "property": "plasma frequency and Fermi velocity", "method": {"name": "r²SCAN", "program": "The DFT code and BoltzTraP2 26.3.1", "known_error": "In our tests on 28 metals, its plasma frequencies missed the measured ones by 13% in the median and were mostly too high, most of all in the magnets Fe and FeSn, at 1.7 and 2.6 times the measured."}, "notes": ["BoltzTraP2 interpolated the bands from 432 irreducible k-points. The sums over the Fermi surface are at 300 K, without spin–orbit coupling. The plasma frequency is Drude's, unscreened. All electrons are taken to have one mean free path λ, which isn't calculated. Correlations that make electrons heavier are left out.", "These are the figures of the magnetic order that is given, and can change much with that order.", "The remaining notes are on the crystal's structure and ground state.", "r²SCAN puts the magnetic metals Cr, Fe and Co too low in energy beside many of their compounds, so one that has been made can seem unstable, most of all where that element is among its competing phases.", "r²SCAN can give a metal moments that are too large, or that the real one lacks, and can choose the wrong order."], "values": {"plasma_frequency_eV": 5.53, "rms_fermi_velocity_1e5_m_per_s": 4.6, "resistivity_times_mean_free_path_1e-16_ohm_m2": 8.39, "lowest_plasma_frequency_eV": 4.96, "highest_plasma_frequency_eV": 6.15, "resistivity_times_mean_free_path_along_best_axis_1e-16_ohm_m2": 6.86, "resistivity_times_mean_free_path_along_worst_axis_1e-16_ohm_m2": 10.2, "spin_polarisation_of_current_percent": -19}, "structure": {"cell": {"a": 4.205, "b": 12.537, "c": 2.974}, "sites": [["V", "4i", 0, 0.3308, 0], ["Mo", "2a", 0, 0, 0], ["Cr", "2c", 0.5, 0, 0.5], ["Cr", "4j", 0, 0.1675, 0.5]], "relaxed_in": "r²SCAN", "starting_structure": "a calculated one from the Alexandria database"}, "ground_state": {"method": "r²SCAN", "program": "dft", "energy_above_hull_meV_per_atom": 99, "magnetic_order": "ferrimagnetic"}, "notes_on_the_results": {"notes": ["The plasma frequency is 6.15 eV along c, 5.42 along a and 4.96 along b, with a root mean square of 5.53.", "The resistivity times λ is 6.86 × 10⁻¹⁶ Ω m² along c, 8.80 along a and 10.2 along b, with a harmonic mean of 8.39.", "The mean plasma frequency is 3.52 eV for the majority spin and 4.27 eV for the minority spin, which add in squares. In these sums the two spins have 0.15 and 0.57 states per eV and atom, with root-mean-square velocities of 6.40 and 3.99 × 10⁵ m/s. With one relaxation time, the current's spin polarisation is 19%, in favour of the minority spin."]}, "run_times": {"this_property": ["r²SCAN single point with band energies, 3 runs (6 atoms, 1,056 k-points, spin-polarised): from 13 s (bands at 320 k-points) to 19 s (bands at 432 k-points) on 16 vCPUs (AMD EPYC), summing to 48 s.", "BoltzTraP2, band interpolation and Boltzmann transport, 2 runs (6 atoms, 14 bands): 11 s (161 irreducible k-points) and 14 s (432 irreducible k-points) on 4 vCPUs (AMD EPYC).", "Together these used 14 vCPU-minutes."]}}